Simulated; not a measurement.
{"material": "amorphous Sr₀.₆Mg₀.₄O₁ on 4H-SiC", "family": "amorphous insulators on GaN and silicon carbide", "design": {"channel": "4H-SiC", "host": "Sr", "guest": "Mg", "share": 0.4, "nitrogen": 0}, "what": "one periodic stack of amorphous Sr₀.₆Mg₀.₄O₁ and 4H-SiC(0001), with two interfaces", "formula": "Mg21Sr31C120H24O64Si120", "method": "Quenched from the melt with the learned potential PET-MAD, and partly relaxed in r²SCAN with the channel's inner planes held. The barriers use this stack's line-up, HSE06 edges for the channel, and dielectric-dependent PBE0 edges for the vibrating glass. The channel is two mirrored halves, whose backs are capped with hydrogen and face each other across a gap.", "check_against_measurements": {"summary": "Barriers for holes were compared with 18 photoemission values from three groups, mostly of simple oxides on GaN. A change of insulator within one group's values was 0.63 eV off, against 1.03 eV for predicting no change, but among the metal oxides alone it was hardly better than predicting no change. Barriers for electrons failed the same check (1.6 eV off, no better than no change), and oxynitrides, the interface's own dipole and the other properties are unchecked.", "properties": {"barrier for holes": {"bar": "missed, with an error in a change of 0.63 eV, where 0.5 was allowed and predicting no change gives 1.03", "least_change_taken_as_resolved": "0.65 eV"}}, "failed": {"barrier for electrons": "an error in a change of 1.63 eV, against a bar of 0.50 and 1.60 for predicting no change"}}, "known_limit": "Against 12 measured cases on GaN and SiC, ten of this method's conduction edges were within about 0.8 eV, as often high as low. MgO's was about 3 eV too low, and that of an oxide of Al and Ti 1.5 eV too high. So a change in the barrier for electrons between insulators was no better than predicting none.", "caveats": ["By our own rule, a cell is partly crystallised if its cations' strongest Bragg peak is over half a perfect crystal's. Glassy ones have 0.15 to 0.4 of it, and some lie between.", "The hybrid's gaps of these glasses can miss those of real films by about 2 eV either way. Silica's is 9.9 eV against a measured 8.9 (Afanas'ev and Stesmans, 2000), and MgO's barriers on GaN are 2.3 eV for holes and 0.1 for electrons, against a measured 1.2 and 2.8 (Supardan and colleagues, 2019)."], "quench_ps": 13.8, "partly_crystallised": false, "strongest_bragg_peak_of_the_cations": 0.137, "barriers_ev": {"electrons": -0.448, "holes": 2.241}, "r2scan_gap_at_one_k_point_ev": 1.781, "largest_force_left_ev_angstrom": 0.105, "structure_from_learned_potential": {"lattice_angstrom": [[9.228, 5.328, 0.0], [-9.228, 5.328, 0.0], [0.0, 0.0, 50.699]], "sites_fractional": [["Si", 0.0003, 0.5014, 0.5332], ["Si", 0.1671, 0.8352, 0.5419], ["Si", 0.0013, 0.0079, 0.5409], ["Si", 0.1683, 0.3344, 0.5413], ["Si", 0.334, 0.6667, 0.5416], ["Si", 0.3336, 0.1656, 0.542], ["Si", 0.4971, 0.4982, 0.5399], ["Si", 0.6699, 0.8382, 0.5403], ["Si", 0.5019, 0.0014, 0.5429], ["Si", 0.6658, 0.3356, 0.5434], ["Si", 0.8372, 0.6701, 0.5406], ["Si", 0.8339, 0.1708, 0.542], ["C", 0.1678, 0.6696, 0.5282], ["C", 0.334, 0.9988, 0.5291], ["C", 0.1689, 0.1695, 0.5282], ["C", 0.3318, 0.5007, 0.528], ["C", 0.5001, 0.8346, 0.5287], ["C", 0.5004, 0.3326, 0.5286], ["C", 0.6688, 0.6677, 0.5282], ["C", 0.835, 0.0058, 0.5281], ["C", 0.6672, 0.1695, 0.5295], ["C", 0.8328, 0.5015, 0.5284], ["C", 0.0018, 0.8377, 0.5287], ["C", 0.0011, 0.3343, 0.5279], ["Si", 0.1678, 0.6682, 0.4904], ["Si", 0.3336, 0.0, 0.4917], ["Si", 0.1676, 0.1673, 0.4912], ["Si", 0.3332, 0.5, 0.491], ["Si", 0.5001, 0.8338, 0.4915], ["Si", 0.4998, 0.3324, 0.4914], ["Si", 0.667, 0.667, 0.4911], ["Si", 0.8333, 0.0011, 0.4911], ["Si", 0.6659, 0.1665, 0.4919], ["Si", 0.8319, 0.4998, 0.4904], ["Si", 0.0005, 0.8348, 0.4913], ["Si", 0.0001, 0.3325, 0.4903], ["C", 0.1667, 0.5, 0.4786], ["C", 0.3333, 0.8333, 0.4786], ["C", 0.1667, 1.0, 0.4786], ["C", 0.3333, 0.3333, 0.4786], ["C", 0.5, 0.6667, 0.4786], ["C", 0.5, 0.1667, 0.4786], ["C", 0.6667, 0.5, 0.4786], ["C", 0.8333, 0.8333, 0.4786], ["C", 0.6667, 1.0, 0.4786], ["C", 0.8333, 0.3333, 0.4786], ["C", 0.0, 0.6667, 0.4786], ["C", 0.0, 0.1667, 0.4786], ["Si", 0.1667, 0.5, 0.4412], ["Si", 0.3333, 0.8333, 0.4412], ["Si", 0.1667, 1.0, 0.4412], ["Si", 0.3333, 0.3333, 0.4412], ["Si", 0.5, 0.6667, 0.4412], ["Si", 0.5, 0.1667, 0.4412], ["Si", 0.6667, 0.5, 0.4412], ["Si", 0.8333, 0.8333, 0.4412], ["Si", 0.6667, 1.0, 0.4412], ["Si", 0.8333, 0.3333, 0.4412], ["Si", 0.0, 0.6667, 0.4412], ["Si", 0.0, 0.1667, 0.4412], ["C", 0.1667, 0.6667, 0.4288], ["C", 0.3333, 0.0, 0.4288], ["C", 0.1667, 0.1667, 0.4288], ["C", 0.3333, 0.5, 0.4288], ["C", 0.5, 0.8333, 0.4288], ["C", 0.5, 0.3333, 0.4288], ["C", 0.6667, 0.6667, 0.4288], ["C", 0.8333, 0.0, 0.4288], ["C", 0.6667, 0.1667, 0.4288], ["C", 0.8333, 0.5, 0.4288], ["C", 0.0, 0.8333, 0.4288], ["C", 0.0, 0.3333, 0.4288], ["Si", 0.1667, 0.6667, 0.3915], ["Si", 0.3333, 0.0, 0.3915], ["Si", 0.1667, 0.1667, 0.3915], ["Si", 0.3333, 0.5, 0.3915], ["Si", 0.5, 0.8333, 0.3915], ["Si", 0.5, 0.3333, 0.3915], ["Si", 0.6667, 0.6667, 0.3915], ["Si", 0.8333, 0.0, 0.3915], ["Si", 0.6667, 0.1667, 0.3915], ["Si", 0.8333, 0.5, 0.3915], ["Si", 0.0, 0.8333, 0.3915], ["Si", 0.0, 0.3333, 0.3915], ["C", 1.0, 0.5, 0.3792], ["C", 0.1667, 0.8333, 0.3792], ["C", 0.0, 0.0, 0.3792], ["C", 0.1667, 0.3333, 0.3792], ["C", 0.3333, 0.6667, 0.3792], ["C", 0.3333, 0.1667, 0.3792], ["C", 0.5, 0.5, 0.3792], ["C", 0.6667, 0.8333, 0.3792], ["C", 0.5, 1.0, 0.3792], ["C", 0.6667, 0.3333, 0.3792], ["C", 0.8333, 0.6667, 0.3792], ["C", 0.8333, 0.1667, 0.3792], ["Si", 1.0, 0.5, 0.3419], ["Si", 0.1667, 0.8333, 0.3419], ["Si", 0.0, 0.0, 0.3419], ["Si", 0.1667, 0.3333, 0.3419], ["Si", 0.3333, 0.6667, 0.3419], ["Si", 0.3333, 0.1667, 0.3419], ["Si", 0.5, 0.5, 0.3419], ["Si", 0.6667, 0.8333, 0.3419], ["Si", 0.5, 1.0, 0.3419], ["Si", 0.6667, 0.3333, 0.3419], ["Si", 0.8333, 0.6667, 0.3419], ["Si", 0.8333, 0.1667, 0.3419], ["C", 0.1667, 0.6667, 0.3294], ["C", 0.3333, 0.0, 0.3294], ["C", 0.1667, 0.1667, 0.3294], ["C", 0.3333, 0.5, 0.3294], ["C", 0.5, 0.8333, 0.3294], ["C", 0.5, 0.3333, 0.3294], ["C", 0.6667, 0.6667, 0.3294], ["C", 0.8333, 0.0, 0.3294], ["C", 0.6667, 0.1667, 0.3294], ["C", 0.8333, 0.5, 0.3294], ["C", 0.0, 0.8333, 0.3294], ["C", 0.0, 0.3333, 0.3294], ["H", 0.1667, 0.6667, 0.3083], ["H", 0.3333, 0.0, 0.3083], ["H", 0.1667, 0.1667, 0.3083], ["H", 0.3333, 0.5, 0.3083], ["H", 0.5, 0.8333, 0.3083], ["H", 0.5, 0.3333, 0.3083], ["H", 0.6667, 0.6667, 0.3083], ["H", 0.8333, 0.0, 0.3083], ["H", 0.6667, 0.1667, 0.3083], ["H", 0.8333, 0.5, 0.3083], ["H", 0.0, 0.8333, 0.3083], ["H", 0.0, 0.3333, 0.3083], ["Si", 0.002, 0.5042, 0.9994], ["Si", 0.1647, 0.8344, 0.9993], ["Si", 0.9973, 0.0047, 0.9995], ["Si", 0.1683, 0.3377, 0.9994], ["Si", 0.3319, 0.667, 0.9997], ["Si", 0.3282, 0.1686, 0.9986], ["Si", 0.502, 0.4981, 0.9985], ["Si", 0.6661, 0.8364, 0.9999], ["Si", 0.4957, 0.0015, 0.9993], ["Si", 0.6611, 0.3308, 0.9986], ["Si", 0.8322, 0.6686, 0.0048], ["Si", 0.8326, 0.1706, 0.9992], ["C", 0.1656, 0.6684, 0.0126], ["C", 0.3307, 0.0019, 0.0119], ["C", 0.1645, 0.169, 0.0123], ["C", 0.337, 0.5022, 0.0121], ["C", 0.4985, 0.8357, 0.0121], ["C", 0.4985, 0.3327, 0.012], ["C", 0.6647, 0.668, 0.0125], ["C", 0.8313, 0.0033, 0.0125], ["C", 0.6644, 0.1678, 0.0119], ["C", 0.8307, 0.4987, 0.0116], ["C", 0.9989, 0.8364, 0.0127], ["C", 0.9994, 0.3361, 0.0121], ["Si", 0.1668, 0.6669, 0.0495], ["Si", 0.3332, 0.0004, 0.0492], ["Si", 0.1665, 0.1673, 0.0493], ["Si", 0.3341, 0.5001, 0.0492], ["Si", 0.4996, 0.8341, 0.0493], ["Si", 0.4993, 0.3327, 0.0492], ["Si", 0.6657, 0.6668, 0.05], ["Si", 0.8331, 0.0012, 0.0494], ["Si", 0.6659, 0.1666, 0.0492], ["Si", 0.8328, 0.499, 0.0497], ["Si", 0.0003, 0.8344, 0.05], ["Si", 0.0001, 0.3337, 0.0492], ["C", 0.1667, 0.5, 0.062], ["C", 0.3333, 0.8333, 0.062], ["C", 0.1667, 1.0, 0.062], ["C", 0.3333, 0.3333, 0.062], ["C", 0.5, 0.6667, 0.062], ["C", 0.5, 0.1667, 0.062], ["C", 0.6667, 0.5, 0.062], ["C", 0.8333, 0.8333, 0.062], ["C", 0.6667, 1.0, 0.062], ["C", 0.8333, 0.3333, 0.062], ["C", 0.0, 0.6667, 0.062], ["C", 0.0, 0.1667, 0.062], ["Si", 0.1667, 0.5, 0.0993], ["Si", 0.3333, 0.8333, 0.0993], ["Si", 0.1667, 1.0, 0.0993], ["Si", 0.3333, 0.3333, 0.0993], ["Si", 0.5, 0.6667, 0.0993], ["Si", 0.5, 0.1667, 0.0993], ["Si", 0.6667, 0.5, 0.0993], ["Si", 0.8333, 0.8333, 0.0993], ["Si", 0.6667, 1.0, 0.0993], ["Si", 0.8333, 0.3333, 0.0993], ["Si", 0.0, 0.6667, 0.0993], ["Si", 0.0, 0.1667, 0.0993], ["C", 0.1667, 0.6667, 0.1118], ["C", 0.3333, 0.0, 0.1118], ["C", 0.1667, 0.1667, 0.1118], ["C", 0.3333, 0.5, 0.1118], ["C", 0.5, 0.8333, 0.1118], ["C", 0.5, 0.3333, 0.1118], ["C", 0.6667, 0.6667, 0.1118], ["C", 0.8333, 0.0, 0.1118], ["C", 0.6667, 0.1667, 0.1118], ["C", 0.8333, 0.5, 0.1118], ["C", 0.0, 0.8333, 0.1118], ["C", 0.0, 0.3333, 0.1118], ["Si", 0.1667, 0.6667, 0.149], ["Si", 0.3333, 0.0, 0.149], ["Si", 0.1667, 0.1667, 0.149], ["Si", 0.3333, 0.5, 0.149], ["Si", 0.5, 0.8333, 0.149], ["Si", 0.5, 0.3333, 0.149], ["Si", 0.6667, 0.6667, 0.149], ["Si", 0.8333, 0.0, 0.149], ["Si", 0.6667, 0.1667, 0.149], ["Si", 0.8333, 0.5, 0.149], ["Si", 0.0, 0.8333, 0.149], ["Si", 0.0, 0.3333, 0.149], ["C", 1.0, 0.5, 0.1613], ["C", 0.1667, 0.8333, 0.1613], ["C", 0.0, 0.0, 0.1613], ["C", 0.1667, 0.3333, 0.1613], ["C", 0.3333, 0.6667, 0.1613], ["C", 0.3333, 0.1667, 0.1613], ["C", 0.5, 0.5, 0.1613], ["C", 0.6667, 0.8333, 0.1613], ["C", 0.5, 1.0, 0.1613], ["C", 0.6667, 0.3333, 0.1613], ["C", 0.8333, 0.6667, 0.1613], ["C", 0.8333, 0.1667, 0.1613], ["Si", 1.0, 0.5, 0.1987], ["Si", 0.1667, 0.8333, 0.1987], ["Si", 0.0, 0.0, 0.1987], ["Si", 0.1667, 0.3333, 0.1987], ["Si", 0.3333, 0.6667, 0.1987], ["Si", 0.3333, 0.1667, 0.1987], ["Si", 0.5, 0.5, 0.1987], ["Si", 0.6667, 0.8333, 0.1987], ["Si", 0.5, 1.0, 0.1987], ["Si", 0.6667, 0.3333, 0.1987], ["Si", 0.8333, 0.6667, 0.1987], ["Si", 0.8333, 0.1667, 0.1987], ["C", 0.1667, 0.6667, 0.2111], ["C", 0.3333, 0.0, 0.2111], ["C", 0.1667, 0.1667, 0.2111], ["C", 0.3333, 0.5, 0.2111], ["C", 0.5, 0.8333, 0.2111], ["C", 0.5, 0.3333, 0.2111], ["C", 0.6667, 0.6667, 0.2111], ["C", 0.8333, 0.0, 0.2111], ["C", 0.6667, 0.1667, 0.2111], ["C", 0.8333, 0.5, 0.2111], ["C", 0.0, 0.8333, 0.2111], ["C", 0.0, 0.3333, 0.2111], ["H", 0.1667, 0.6667, 0.2322], ["H", 0.3333, 0.0, 0.2322], ["H", 0.1667, 0.1667, 0.2322], ["H", 0.3333, 0.5, 0.2322], ["H", 0.5, 0.8333, 0.2322], ["H", 0.5, 0.3333, 0.2322], ["H", 0.6667, 0.6667, 0.2322], ["H", 0.8333, 0.0, 0.2322], ["H", 0.6667, 0.1667, 0.2322], ["H", 0.8333, 0.5, 0.2322], ["H", 0.0, 0.8333, 0.2322], ["H", 0.0, 0.3333, 0.2322], ["O", 0.507, 0.0026, 0.5751], ["Sr", 0.2535, 0.1454, 0.7327], ["Mg", 0.4839, 0.3047, 0.6649], ["Sr", 0.5646, 0.4968, 0.7078], ["Sr", 0.4978, 0.6559, 0.9369], ["O", 0.1982, 0.9879, 0.8554], ["O", 0.2195, 0.6807, 0.8482], ["Mg", 0.1352, 0.9559, 0.7785], ["O", 0.6799, 0.3532, 0.5748], ["O", 0.6749, 0.701, 0.7371], ["Sr", 0.9472, 0.8013, 0.9426], ["O", 0.1055, 0.4153, 0.6806], ["O", 0.7119, 0.6493, 0.9188], ["O", 0.4538, 0.2239, 0.7018], ["Sr", 0.5157, 0.5238, 0.7724], ["O", 0.0116, 0.9196, 0.7481], ["O", 0.9807, 0.8601, 0.6255], ["O", 0.9677, 0.4857, 0.7304], ["O", 0.3428, 0.0347, 0.9117], ["Mg", 0.5404, 0.6297, 0.6527], ["Mg", 0.5645, 0.8097, 0.7387], ["O", 0.1101, 0.2953, 0.6261], ["O", 0.4499, 0.7192, 0.7724], ["O", 0.6633, 0.3297, 0.9659], ["Sr", 0.4149, 0.9384, 0.7802], ["O", 0.3373, 0.118, 0.7768], ["Mg", 0.9407, 0.2603, 0.6505], ["O", 0.0525, 0.7298, 0.9035], ["O", 0.7583, 0.4129, 0.915], ["Sr", 0.924, 0.6556, 0.7558], ["O", 0.4961, 0.006, 0.9664], ["Sr", 0.5708, 0.082, 0.7084], ["O", 0.4974, 0.9748, 0.8247], ["O", 0.6789, 0.8185, 0.8288], ["Mg", 1.0, 0.8512, 0.5881], ["O", 0.3149, 0.4132, 0.7322], ["Mg", 0.1464, 0.9436, 0.8934], ["Sr", 0.373, 0.9198, 0.8658], ["O", 0.8526, 0.1885, 0.5737], ["Sr", 0.7347, 0.8446, 0.8893], ["O", 0.4942, 0.5017, 0.5716], ["O", 0.1525, 0.8314, 0.968], ["O", 0.7827, 0.1703, 0.68], ["Mg", 0.8318, 0.6056, 0.8938], ["O", 0.8234, 0.1733, 0.9668], ["Mg", 0.4381, 0.1291, 0.9449], ["O", 0.3529, 0.6242, 0.6362], ["O", 0.1546, 0.8246, 0.5741], ["Sr", 0.8188, 0.5776, 0.627], ["O", 0.9902, 0.0024, 0.9681], ["Sr", 0.7572, 0.1937, 0.8949], ["Sr", 0.0958, 0.5349, 0.8863], ["Mg", 0.6637, 0.661, 0.5839], ["O", 0.3177, 0.6615, 0.5731], ["O", 0.8419, 0.6723, 0.5733], ["O", 0.5278, 0.5026, 0.9669], ["Sr", 0.0809, 0.1752, 0.934], ["Sr", 0.6962, 0.1982, 0.6059], ["O", 0.6643, 0.8361, 0.9681], ["Mg", 0.6789, 0.0011, 0.6567], ["Sr", 0.1437, 0.0067, 0.6615], ["O", 0.1725, 0.3499, 0.9679], ["Mg", 0.2303, 0.3469, 0.6969], ["O", 0.3302, 0.159, 0.5736], ["O", 0.6538, 0.6782, 0.6207], ["O", 0.8249, 0.0623, 0.628], ["O", 0.9052, 0.4085, 0.632], ["O", 0.2744, 0.5963, 0.9159], ["Mg", 0.6835, 0.6311, 0.8276], ["O", 0.7296, 0.0129, 0.7386], ["Mg", 0.8078, 0.8694, 0.634], ["Sr", 0.4026, 0.6719, 0.8209], ["Sr", 0.8171, 0.889, 0.7796], ["O", 0.394, 0.441, 0.6711], ["O", 0.3632, 0.1792, 0.6373], ["O", 0.6773, 0.8367, 0.5721], ["Sr", 0.8572, 0.9058, 0.7094], ["Sr", 0.0473, 0.7392, 0.8278], ["Mg", 0.6656, 0.9979, 0.9511], ["O", 0.9815, 0.3333, 0.9206], ["Mg", 0.1517, 0.4891, 0.9465], ["O", 0.4153, 0.8218, 0.7175], ["Mg", 0.9808, 0.1523, 0.597], ["O", 0.4974, 0.9648, 0.6408], ["O", 0.0866, 0.1369, 0.6984], ["Mg", 0.8478, 0.3552, 0.9459], ["O", 0.7772, 0.6473, 0.7931], ["Sr", 0.9644, 0.9849, 0.8489], ["O", 0.6884, 0.8259, 0.6681], ["O", 0.1024, 0.7716, 0.6752], ["Mg", 0.6779, 0.9952, 0.8332], ["Mg", 0.6543, 0.473, 0.9409], ["O", 0.8138, 0.0927, 0.8598], ["O", 0.4676, 0.4774, 0.8193], ["Sr", 0.1116, 0.4973, 0.5992], ["Sr", 0.3318, 0.9962, 0.6062], ["O", 0.9854, 0.9738, 0.9023], ["Sr", 0.2317, 0.605, 0.7405], ["O", 0.681, 0.4875, 0.6672], ["O", 0.8219, 0.6775, 0.8579], ["Sr", 0.3421, 0.3331, 0.6033], ["O", 0.9998, 0.5061, 0.9673], ["O", 0.3226, 0.661, 0.968], ["O", 0.6198, 0.9503, 0.9146], ["O", 0.1552, 0.3291, 0.5731], ["Sr", 0.5015, 0.8061, 0.604], ["Sr", 0.9356, 0.5183, 0.6821], ["Sr", 0.934, 0.2474, 0.7187], ["Sr", 0.3211, 0.7707, 0.6708], ["O", 0.3264, 0.1753, 0.967], ["O", 0.1519, 0.7793, 0.7821], ["Sr", 0.2926, 0.813, 0.9343], ["Mg", 0.2343, 0.4404, 0.651], ["O", 0.0505, 0.0104, 0.8066], ["Sr", 0.3171, 0.1935, 0.8202], ["O", 0.0012, 0.0146, 0.5731]]}, "structure_after_r2scan": {"lattice_angstrom": [[9.228, 5.328, 0.0], [-9.228, 5.328, 0.0], [0.0, 0.0, 50.699]], "sites_fractional": [["Si", 0.0003, 0.5002, 0.5327], ["Si", 0.1679, 0.8339, 0.5413], ["Si", 0.0012, 0.0055, 0.5404], ["Si", 0.1691, 0.3335, 0.5413], ["Si", 0.3366, 0.6672, 0.5418], ["Si", 0.3334, 0.165, 0.5414], ["Si", 0.4979, 0.4978, 0.5401], ["Si", 0.6707, 0.8338, 0.5409], ["Si", 0.5041, 0.0012, 0.5428], ["Si", 0.6652, 0.3345, 0.5424], ["Si", 0.8386, 0.6687, 0.5399], ["Si", 0.8336, 0.1694, 0.5417], ["C", 0.169, 0.6679, 0.5284], ["C", 0.3357, 0.9986, 0.5291], ["C", 0.1685, 0.1685, 0.5281], ["C", 0.3326, 0.5005, 0.5283], ["C", 0.5024, 0.8342, 0.5291], ["C", 0.4996, 0.3321, 0.5283], ["C", 0.6691, 0.6656, 0.5281], ["C", 0.8341, 0.0033, 0.5283], ["C", 0.6676, 0.1687, 0.5293], ["C", 0.8331, 0.5, 0.5278], ["C", 0.0029, 0.8368, 0.5283], ["C", 0.0017, 0.3334, 0.5281], ["Si", 0.1679, 0.6677, 0.4903], ["Si", 0.334, 0.0, 0.4917], ["Si", 0.1677, 0.1673, 0.4912], ["Si", 0.3334, 0.4999, 0.4912], ["Si", 0.5007, 0.8336, 0.4917], ["Si", 0.4995, 0.3323, 0.4913], ["Si", 0.6671, 0.6667, 0.4911], ["Si", 0.8327, 0.0004, 0.4912], ["Si", 0.6659, 0.1661, 0.4918], ["Si", 0.832, 0.4996, 0.4901], ["Si", 0.0007, 0.8348, 0.4911], ["Si", 0.0002, 0.3324, 0.4902], ["C", 0.1667, 0.5, 0.4786], ["C", 0.3333, 0.8333, 0.4786], ["C", 0.1667, 1.0, 0.4786], ["C", 0.3333, 0.3333, 0.4786], ["C", 0.5, 0.6667, 0.4786], ["C", 0.5, 0.1667, 0.4786], ["C", 0.6667, 0.5, 0.4786], ["C", 0.8333, 0.8333, 0.4786], ["C", 0.6667, 1.0, 0.4786], ["C", 0.8333, 0.3333, 0.4786], ["C", 0.0, 0.6667, 0.4786], ["C", 0.0, 0.1667, 0.4786], ["Si", 0.1667, 0.5, 0.4412], ["Si", 0.3333, 0.8333, 0.4412], ["Si", 0.1667, 1.0, 0.4412], ["Si", 0.3333, 0.3333, 0.4412], ["Si", 0.5, 0.6667, 0.4412], ["Si", 0.5, 0.1667, 0.4412], ["Si", 0.6667, 0.5, 0.4412], ["Si", 0.8333, 0.8333, 0.4412], ["Si", 0.6667, 1.0, 0.4412], ["Si", 0.8333, 0.3333, 0.4412], ["Si", 0.0, 0.6667, 0.4412], ["Si", 0.0, 0.1667, 0.4412], ["C", 0.1667, 0.6667, 0.4288], ["C", 0.3333, 0.0, 0.4288], ["C", 0.1667, 0.1667, 0.4288], ["C", 0.3333, 0.5, 0.4288], ["C", 0.5, 0.8333, 0.4288], ["C", 0.5, 0.3333, 0.4288], ["C", 0.6667, 0.6667, 0.4288], ["C", 0.8333, 0.0, 0.4288], ["C", 0.6667, 0.1667, 0.4288], ["C", 0.8333, 0.5, 0.4288], ["C", 0.0, 0.8333, 0.4288], ["C", 0.0, 0.3333, 0.4288], ["Si", 0.1667, 0.6667, 0.3915], ["Si", 0.3333, 0.0, 0.3915], ["Si", 0.1667, 0.1667, 0.3915], ["Si", 0.3333, 0.5, 0.3915], ["Si", 0.5, 0.8333, 0.3915], ["Si", 0.5, 0.3333, 0.3915], ["Si", 0.6667, 0.6667, 0.3915], ["Si", 0.8333, 0.0, 0.3915], ["Si", 0.6667, 0.1667, 0.3915], ["Si", 0.8333, 0.5, 0.3915], ["Si", 0.0, 0.8333, 0.3915], ["Si", 0.0, 0.3333, 0.3915], ["C", 1.0, 0.5, 0.3792], ["C", 0.1667, 0.8333, 0.3792], ["C", 0.0, 0.0, 0.3792], ["C", 0.1667, 0.3333, 0.3792], ["C", 0.3333, 0.6667, 0.3792], ["C", 0.3333, 0.1667, 0.3792], ["C", 0.5, 0.5, 0.3792], ["C", 0.6667, 0.8333, 0.3792], ["C", 0.5, 1.0, 0.3792], ["C", 0.6667, 0.3333, 0.3792], ["C", 0.8333, 0.6667, 0.3792], ["C", 0.8333, 0.1667, 0.3792], ["Si", 1.0, 0.5, 0.3419], ["Si", 0.1667, 0.8333, 0.3419], ["Si", 0.0, 0.0, 0.3419], ["Si", 0.1667, 0.3333, 0.3419], ["Si", 0.3333, 0.6667, 0.3419], ["Si", 0.3333, 0.1667, 0.3419], ["Si", 0.5, 0.5, 0.3419], ["Si", 0.6667, 0.8333, 0.3419], ["Si", 0.5, 1.0, 0.3419], ["Si", 0.6667, 0.3333, 0.3419], ["Si", 0.8333, 0.6667, 0.3419], ["Si", 0.8333, 0.1667, 0.3419], ["C", 0.1667, 0.6667, 0.3294], ["C", 0.3333, 0.0, 0.3294], ["C", 0.1667, 0.1667, 0.3294], ["C", 0.3333, 0.5, 0.3294], ["C", 0.5, 0.8333, 0.3294], ["C", 0.5, 0.3333, 0.3294], ["C", 0.6667, 0.6667, 0.3294], ["C", 0.8333, 0.0, 0.3294], ["C", 0.6667, 0.1667, 0.3294], ["C", 0.8333, 0.5, 0.3294], ["C", 0.0, 0.8333, 0.3294], ["C", 0.0, 0.3333, 0.3294], ["H", 0.1667, 0.6667, 0.3083], ["H", 0.3333, 0.0, 0.3083], ["H", 0.1667, 0.1667, 0.3083], ["H", 0.3333, 0.5, 0.3083], ["H", 0.5, 0.8333, 0.3083], ["H", 0.5, 0.3333, 0.3083], ["H", 0.6667, 0.6667, 0.3083], ["H", 0.8333, 0.0, 0.3083], ["H", 0.6667, 0.1667, 0.3083], ["H", 0.8333, 0.5, 0.3083], ["H", 0.0, 0.8333, 0.3083], ["H", 0.0, 0.3333, 0.3083], ["Si", 0.0029, 0.5011, 0.9991], ["Si", 0.165, 0.8313, 0.9993], ["Si", 0.997, 0.0023, 0.9995], ["Si", 0.1682, 0.3333, 0.9997], ["Si", 0.332, 0.663, 0.9997], ["Si", 0.3289, 0.1659, 0.9984], ["Si", 0.5023, 0.4943, 0.9986], ["Si", 0.6669, 0.833, 0.0001], ["Si", 0.4962, 0.9971, 0.9992], ["Si", 0.6611, 0.3271, 0.999], ["Si", 0.8319, 0.6653, 0.0081], ["Si", 0.8313, 0.166, 0.9992], ["C", 0.166, 0.6659, 0.0123], ["C", 0.3311, 0.9992, 0.0115], ["C", 0.1649, 0.1655, 0.0122], ["C", 0.337, 0.4989, 0.012], ["C", 0.4988, 0.832, 0.0119], ["C", 0.4983, 0.3295, 0.012], ["C", 0.6644, 0.6648, 0.0127], ["C", 0.8315, 0.0003, 0.0125], ["C", 0.6641, 0.1642, 0.012], ["C", 0.8316, 0.4965, 0.0115], ["C", 0.999, 0.8338, 0.0125], ["C", 0.999, 0.333, 0.0118], ["Si", 0.1671, 0.6664, 0.0493], ["Si", 0.3334, 0.9999, 0.049], ["Si", 0.1664, 0.1668, 0.0492], ["Si", 0.3341, 0.4993, 0.0491], ["Si", 0.4997, 0.8337, 0.0492], ["Si", 0.4987, 0.3317, 0.0492], ["Si", 0.6652, 0.6664, 0.0505], ["Si", 0.8331, 0.001, 0.0494], ["Si", 0.6654, 0.1656, 0.0492], ["Si", 0.833, 0.4984, 0.0502], ["Si", 0.0006, 0.8344, 0.0504], ["Si", 0.0001, 0.3331, 0.0491], ["C", 0.1667, 0.5, 0.062], ["C", 0.3333, 0.8333, 0.062], ["C", 0.1667, 1.0, 0.062], ["C", 0.3333, 0.3333, 0.062], ["C", 0.5, 0.6667, 0.062], ["C", 0.5, 0.1667, 0.062], ["C", 0.6667, 0.5, 0.062], ["C", 0.8333, 0.8333, 0.062], ["C", 0.6667, 1.0, 0.062], ["C", 0.8333, 0.3333, 0.062], ["C", 0.0, 0.6667, 0.062], ["C", 0.0, 0.1667, 0.062], ["Si", 0.1667, 0.5, 0.0993], ["Si", 0.3333, 0.8333, 0.0993], ["Si", 0.1667, 1.0, 0.0993], ["Si", 0.3333, 0.3333, 0.0993], ["Si", 0.5, 0.6667, 0.0993], ["Si", 0.5, 0.1667, 0.0993], ["Si", 0.6667, 0.5, 0.0993], ["Si", 0.8333, 0.8333, 0.0993], ["Si", 0.6667, 1.0, 0.0993], ["Si", 0.8333, 0.3333, 0.0993], ["Si", 0.0, 0.6667, 0.0993], ["Si", 0.0, 0.1667, 0.0993], ["C", 0.1667, 0.6667, 0.1118], ["C", 0.3333, 0.0, 0.1118], ["C", 0.1667, 0.1667, 0.1118], ["C", 0.3333, 0.5, 0.1118], ["C", 0.5, 0.8333, 0.1118], ["C", 0.5, 0.3333, 0.1118], ["C", 0.6667, 0.6667, 0.1118], ["C", 0.8333, 0.0, 0.1118], ["C", 0.6667, 0.1667, 0.1118], ["C", 0.8333, 0.5, 0.1118], ["C", 0.0, 0.8333, 0.1118], ["C", 0.0, 0.3333, 0.1118], ["Si", 0.1667, 0.6667, 0.149], ["Si", 0.3333, 0.0, 0.149], ["Si", 0.1667, 0.1667, 0.149], ["Si", 0.3333, 0.5, 0.149], ["Si", 0.5, 0.8333, 0.149], ["Si", 0.5, 0.3333, 0.149], ["Si", 0.6667, 0.6667, 0.149], ["Si", 0.8333, 0.0, 0.149], ["Si", 0.6667, 0.1667, 0.149], ["Si", 0.8333, 0.5, 0.149], ["Si", 0.0, 0.8333, 0.149], ["Si", 0.0, 0.3333, 0.149], ["C", 1.0, 0.5, 0.1613], ["C", 0.1667, 0.8333, 0.1613], ["C", 0.0, 0.0, 0.1613], ["C", 0.1667, 0.3333, 0.1613], ["C", 0.3333, 0.6667, 0.1613], ["C", 0.3333, 0.1667, 0.1613], ["C", 0.5, 0.5, 0.1613], ["C", 0.6667, 0.8333, 0.1613], ["C", 0.5, 1.0, 0.1613], ["C", 0.6667, 0.3333, 0.1613], ["C", 0.8333, 0.6667, 0.1613], ["C", 0.8333, 0.1667, 0.1613], ["Si", 1.0, 0.5, 0.1987], ["Si", 0.1667, 0.8333, 0.1987], ["Si", 0.0, 0.0, 0.1987], ["Si", 0.1667, 0.3333, 0.1987], ["Si", 0.3333, 0.6667, 0.1987], ["Si", 0.3333, 0.1667, 0.1987], ["Si", 0.5, 0.5, 0.1987], ["Si", 0.6667, 0.8333, 0.1987], ["Si", 0.5, 1.0, 0.1987], ["Si", 0.6667, 0.3333, 0.1987], ["Si", 0.8333, 0.6667, 0.1987], ["Si", 0.8333, 0.1667, 0.1987], ["C", 0.1667, 0.6667, 0.2111], ["C", 0.3333, 0.0, 0.2111], ["C", 0.1667, 0.1667, 0.2111], ["C", 0.3333, 0.5, 0.2111], ["C", 0.5, 0.8333, 0.2111], ["C", 0.5, 0.3333, 0.2111], ["C", 0.6667, 0.6667, 0.2111], ["C", 0.8333, 0.0, 0.2111], ["C", 0.6667, 0.1667, 0.2111], ["C", 0.8333, 0.5, 0.2111], ["C", 0.0, 0.8333, 0.2111], ["C", 0.0, 0.3333, 0.2111], ["H", 0.1667, 0.6667, 0.2322], ["H", 0.3333, 0.0, 0.2322], ["H", 0.1667, 0.1667, 0.2322], ["H", 0.3333, 0.5, 0.2322], ["H", 0.5, 0.8333, 0.2322], ["H", 0.5, 0.3333, 0.2322], ["H", 0.6667, 0.6667, 0.2322], ["H", 0.8333, 0.0, 0.2322], ["H", 0.6667, 0.1667, 0.2322], ["H", 0.8333, 0.5, 0.2322], ["H", 0.0, 0.8333, 0.2322], ["H", 0.0, 0.3333, 0.2322], ["O", 0.5127, 0.0037, 0.5753], ["Sr", 0.2658, 0.1251, 0.7342], ["Mg", 0.5042, 0.2995, 0.664], ["Sr", 0.5842, 0.4749, 0.7093], ["Sr", 0.5016, 0.651, 0.9374], ["O", 0.1994, 0.9663, 0.8555], ["O", 0.2324, 0.6666, 0.8502], ["Mg", 0.144, 0.9455, 0.7816], ["O", 0.6752, 0.3516, 0.5738], ["O", 0.6854, 0.6854, 0.7367], ["Sr", 0.939, 0.7915, 0.9433], ["O", 0.1656, 0.4473, 0.6874], ["O", 0.7116, 0.6284, 0.9189], ["O", 0.445, 0.1958, 0.6993], ["Sr", 0.5302, 0.5167, 0.773], ["O", 0.0274, 0.8985, 0.7493], ["O", 0.0113, 0.8803, 0.6248], ["O", 0.9804, 0.4623, 0.7332], ["O", 0.3358, 0.014, 0.9119], ["Mg", 0.5559, 0.633, 0.6527], ["Mg", 0.5785, 0.7988, 0.7383], ["O", 0.1238, 0.2912, 0.6284], ["O", 0.4676, 0.7099, 0.7726], ["O", 0.6676, 0.3255, 0.9665], ["Sr", 0.4161, 0.9146, 0.7817], ["O", 0.3489, 0.1016, 0.7782], ["Mg", 0.9423, 0.2448, 0.6467], ["O", 0.0494, 0.7072, 0.9041], ["O", 0.7499, 0.3849, 0.9149], ["Sr", 0.9458, 0.6375, 0.7599], ["O", 0.4954, 0.9947, 0.9661], ["Sr", 0.5687, 0.0614, 0.7013], ["O", 0.5046, 0.9507, 0.826], ["O", 0.6915, 0.8066, 0.8349], ["Mg", 0.0025, 0.8475, 0.5872], ["O", 0.3416, 0.392, 0.7336], ["Mg", 0.1411, 0.9197, 0.8934], ["Sr", 0.3823, 0.9057, 0.8677], ["O", 0.852, 0.1879, 0.5735], ["Sr", 0.7363, 0.812, 0.8875], ["O", 0.4949, 0.5014, 0.5719], ["O", 0.1489, 0.8282, 0.9678], ["O", 0.8141, 0.1748, 0.6793], ["Mg", 0.8311, 0.5768, 0.8951], ["O", 0.8191, 0.1631, 0.9668], ["Mg", 0.4285, 0.1078, 0.9453], ["O", 0.3669, 0.6179, 0.636], ["O", 0.1568, 0.8219, 0.5735], ["Sr", 0.8739, 0.6098, 0.6372], ["O", 0.9894, 0.9955, 0.9679], ["Sr", 0.7704, 0.1764, 0.8957], ["Sr", 0.0984, 0.5124, 0.8865], ["Mg", 0.6712, 0.6467, 0.5854], ["O", 0.3263, 0.6678, 0.5736], ["O", 0.8484, 0.6701, 0.5724], ["O", 0.533, 0.4989, 0.967], ["Sr", 0.0994, 0.1666, 0.9347], ["Sr", 0.704, 0.2152, 0.6051], ["O", 0.6677, 0.8279, 0.9682], ["Mg", 0.7, 0.9935, 0.6579], ["Sr", 0.1726, 0.0093, 0.662], ["O", 0.1731, 0.3397, 0.968], ["Mg", 0.2603, 0.3342, 0.698], ["O", 0.3278, 0.1577, 0.5732], ["O", 0.6803, 0.6724, 0.6224], ["O", 0.8269, 0.056, 0.6262], ["O", 0.9241, 0.4082, 0.6321], ["O", 0.2766, 0.58, 0.9161], ["Mg", 0.6932, 0.6161, 0.8291], ["O", 0.7542, 0.9928, 0.7377], ["Mg", 0.829, 0.8726, 0.6327], ["Sr", 0.4158, 0.6626, 0.8226], ["Sr", 0.8307, 0.8795, 0.7783], ["O", 0.4213, 0.437, 0.6709], ["O", 0.3864, 0.1792, 0.6356], ["O", 0.6787, 0.8234, 0.5727], ["Sr", 0.8752, 0.8782, 0.7094], ["Sr", 0.0551, 0.7225, 0.8323], ["Mg", 0.6657, 0.986, 0.9507], ["O", 0.9872, 0.3195, 0.9214], ["Mg", 0.1518, 0.4761, 0.9471], ["O", 0.4254, 0.8068, 0.7171], ["Mg", 0.985, 0.1509, 0.5948], ["O", 0.5065, 0.9537, 0.6505], ["O", 0.1048, 0.1273, 0.699], ["Mg", 0.8476, 0.3414, 0.9465], ["O", 0.7858, 0.6413, 0.794], ["Sr", 0.9826, 0.9985, 0.8491], ["O", 0.7188, 0.8245, 0.6679], ["O", 0.0812, 0.7383, 0.6715], ["Mg", 0.6902, 0.9863, 0.8345], ["Mg", 0.6461, 0.4512, 0.9408], ["O", 0.8399, 0.1133, 0.8569], ["O", 0.4789, 0.4662, 0.82], ["Sr", 0.1333, 0.5013, 0.6008], ["Sr", 0.3299, 0.9944, 0.6036], ["O", 0.9862, 0.9597, 0.9018], ["Sr", 0.2474, 0.5705, 0.736], ["O", 0.707, 0.4591, 0.6716], ["O", 0.8219, 0.6418, 0.8592], ["Sr", 0.3497, 0.3316, 0.6034], ["O", 0.9999, 0.5006, 0.9668], ["O", 0.3229, 0.653, 0.9679], ["O", 0.6254, 0.9298, 0.9135], ["O", 0.1558, 0.3267, 0.5735], ["Sr", 0.5154, 0.8134, 0.6042], ["Sr", 0.9408, 0.4775, 0.6855], ["Sr", 0.9471, 0.2194, 0.7201], ["Sr", 0.3112, 0.7432, 0.6721], ["O", 0.3275, 0.1712, 0.9664], ["O", 0.1568, 0.7701, 0.7877], ["Sr", 0.2788, 0.7909, 0.9349], ["Mg", 0.2519, 0.4371, 0.6534], ["O", 0.0625, 0.0254, 0.8059], ["Sr", 0.3323, 0.189, 0.8204], ["O", 0.0006, 0.0094, 0.5726]]}, "definitions": "The barrier for holes is the channel's valence edge less the insulator's, and that for electrons is the insulator's conduction edge less the channel's. By our own rule, the glass's valence edge passes over one filled level for every 20 anions, which in oxides usually puts it 0.2 to 0.7 eV under the highest, and with nitrogen can put it further. Its conduction edge passes over up to as many empty levels that are spread over fewer than ten atoms.", "run_times": ["r²SCAN and HSE06 on the channel's crystal (8 atoms): 8 s on 16 vCPUs (Intel Xeon).", "melt, quench and vibrations of the glass with PET-MAD, 6 runs (110 atoms): 2,054 to 2,183 s each on 4 vCPUs (AMD EPYC).", "r²SCAN relaxation of the glass in the DFT code, 6 runs (110 atoms): 175 to 475 s each on 16 vCPUs (Intel Xeon).", "levels of the glass in the DFT code, once with HSE06 and twice with dielectric-dependent PBE0, 6 runs (110 atoms): 543 to 768 s each on 16 vCPUs (Intel Xeon).", "melt and quench of the insulator on the channel with PET-MAD, 10 runs (284 atoms): 494 to 1,545 s each on 16 vCPUs (AMD EPYC, Intel Xeon).", "r²SCAN relaxation of the stack in the DFT code, 10 runs (380 atoms): 333 to 2,062 s each on 16 vCPUs (Intel Xeon)."]}